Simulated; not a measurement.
{"formula": "BaIn4Sn2", "space_group": "P4_2/mnm", "property": "orbital make-up of the electronic states", "method": {"name": "r²SCAN, with Löwdin's projections of the states", "program": "our DFT code", "known_error": "In our tests on 61 crystals, our DFT code and VASP agreed within 0.05 eV on a centre and 1 point on a share nine times in ten, but another choice of orbitals often changes a share by 10 to 60% of itself, and typically moves a centre by 0.1 eV, or by 0.3 for an early metal's d and 0.7 for a metal's p."}, "notes": ["Our DFT code projects the states on free atoms' orbitals, made orthogonal by Löwdin's method, and our own script averages over energy, so counts and shares are approximate.", "A shell's centre is the mean energy of the middle 80% of its filled states, over all its element's atoms, and its marks are the means around their 10% and 90% points. Its count includes its share of the bonds, so a formally empty shell has one too.", "Energies are from the Fermi level, and states are counted down to −17 eV. A shell may have gaps between its marks, so its centre is a mean and needn't be a level. Weight in a distant band can pull a mark far out, and the centre too.", "Densities of states are of both spins, and are converged to about 5%, except beside narrow peaks and in dips. Those at the Fermi level are averaged over about 0.1 eV, so beside a steep edge they take in its tail.", "The rest of the states lies in shells that aren't named, such as most elements' outer s, or in no orbital, as between the atoms. Most metals' empty p shells aren't projected on, so their neighbours' counts and shares take in part of that weight.", "The empty d shell of Ba is projected on for the shares, and not for the counts.", "The d shell of Ba is wide enough to take in part of the neighbours' states, so its weight at the Fermi level can be too high.", "These states are calculated without spin–orbit coupling, which would split Ba 5p, In 5p and Sn 5p.", "The remaining notes are on the crystal's structure and ground state.", "r²SCAN puts grey tin, the reference for Sn, about 0.1 eV per atom too far below white tin, the metal (against the real difference in Mehl et al., arXiv:2010.07168). So a metal's formation energy can be about 0.1 eV too high for each Sn atom, as our fit to measured intermetallics also finds, with a wide scatter. That changes its energy above the hull only where elemental Sn is a competing phase."], "structure": {"cell": {"a": 9.265, "c": 4.943}, "sites": [["Ba", "2a", 0, 0, 0], ["In", "8i", 0.1524, 0.5839, 0], ["Sn", "4f", 0.2831, 0.2831, 0]], "relaxed_in": "r²SCAN", "starting_structure": "a calculated one from the Alexandria database"}, "values": {"filled_shells": {"Ba 5p": {"electrons_per_atom": 6.0, "centre_eV": -14.47, "lower_mark_eV": -14.5, "upper_mark_eV": -14.4}, "In 5s": {"electrons_per_atom": 1.3, "centre_eV": -4.84, "lower_mark_eV": -8.9, "upper_mark_eV": -1.0}, "In 5p": {"electrons_per_atom": 1.8, "centre_eV": -3.68, "lower_mark_eV": -8.5, "upper_mark_eV": -0.8}, "Sn 5s": {"electrons_per_atom": 1.5, "centre_eV": -7.11, "lower_mark_eV": -9.3, "upper_mark_eV": -2.6}, "Sn 5p": {"electrons_per_atom": 2.9, "centre_eV": -2.73, "lower_mark_eV": -6.5, "upper_mark_eV": -0.8}}, "states_at_the_fermi_level_per_eV_per_atom": 0.36, "mean_states_per_eV_per_atom_in_ranges_from_the_fermi_level": {"−1.5 to 0 eV": 0.45, "−0.3 to 0 eV": 0.32, "0 to 0.3 eV": 0.47, "0 to 1.5 eV": 0.52}, "shares_at_the_fermi_level_percent": {"In 5p": 36, "Sn 5p": 22, "In 5s": 20, "Ba 5d": 12, "Sn 5s": 7, "the rest": 5}, "states_at_the_fermi_level_per_eV_per_atom_of_its_element": {"Ba 5d": 0.29, "In 5s": 0.12, "In 5p": 0.22, "Sn 5s": 0.081, "Sn 5p": 0.27}}, "ground_state": {"method": "r²SCAN", "program": "our DFT code", "energy_above_hull_meV_per_atom": 85, "magnetic_order": "none"}, "notes_on_the_results": {"notes": ["Within 1.5 eV of the Fermi level the density of states, per eV and atom and averaged over about 0.1 eV, is highest (0.68) at −1.05 eV. Within 1.5 eV of the Fermi level it is lowest (0.29) at −0.25 eV."]}, "run_times": {"this_property": ["Our DFT code, r²SCAN single point with density of states, 2 runs (14 atoms, 112 k-points, 637-point k-mesh for the density of states): 23 to 27 s each on 16 vCPUs (AMD EPYC).", "Of these, the runs added for the analysis of the shells (methods run: r²SCAN) used 6.1 vCPU-minutes.", "Of these, the runs added for the analysis of the Fermi level (methods run: r²SCAN) used 7.2 vCPU-minutes.", "A calculation may also rest on runs that weren't added for it."]}}